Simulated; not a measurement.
{"formula": "Ti6O", "space_group": "P-31m", "property": "optical response and colour of a metal", "method": {"name": "r²SCAN", "program": "dft", "known_error": "In our tests on 21 metals, its reflectance near 633 nm missed the measured one by 4 percentage points in the median, but by 19 to 28 in copper, TiN and AuAl₂, and in an earlier test by 38 in VN."}, "notes": ["The spectrum is that of independent particles, without local fields or spin–orbit coupling. The free electrons' damping isn't calculated, but taken as 0.1 eV. The transitions between bands are smeared by 0.1 eV, and their lifetimes, which would smooth peaks and dips, are left out.", "A reflectance is a flat surface's at normal incidence, and the colour is that of its mirror reflection in daylight. They and ε are means over polarisations. The film is free-standing and has that mean ε, and the sunlight is AM1.5G. The sphere is far smaller than the wavelength, and a value for a range is a mean over photon energy.", "The lowest plasmon is taken as the first energy at which ε₁ rises through zero with an ε₂ under 2, or under 5 if that zero is sharp. The strongest peak of energy loss can lie far higher. Over 8 eV ε₁ often grazes zero, so the plasmon can be many eV wide, and another zero could have counted. Its energy hasn't been tested against measurement.", "The remaining notes are on the crystal's structure and ground state.", "A real form can lie above another if it is made at high pressure or temperature. DFT can also misrank two forms, as r²SCAN puts rutile above anatase, and hcp Co above bcc."], "values": {"unscreened_plasma_energy_of_free_electrons_eV": 2.63, "least_unscreened_plasma_energy_over_polarisations_eV": 2.25, "polarisation_of_plasmon_and_onset": "along c", "lowest_plasmon_eV": 8.93, "interband_onset_eV": null, "reflectance_percent": {"450 nm": 55, "550 nm": 57, "633 nm": 56, "650 nm": 57}, "permittivity_at_633_nm": {"ε1": 3.4, "ε2": 26}, "interband_ε2": {"0.5 eV": 48, "0.75 eV": 42, "1 eV": 37, "1.25 eV": 32, "1.5 eV": 30, "2 eV": 26, "3 eV": 15, "5 eV": 6.0}, "colour_CIELAB": {"L*": 80, "a*": -1, "b*": 1, "C*": 1}, "sunlight_absorbed_by_an_opaque_piece_percent": 42, "daylight_through_a_10_nm_film_percent": 17, "width_of_hyperbolic_range_eV": 0.0, "absorption_of_a_small_sphere_in_water_um2_per_um3": {"400 to 700 nm": 13, "700 to 1350 nm": 3.9}, "mean_interband_ε2_from_800_to_2500_nm": 38}, "structure": {"cell": {"a": 5.105, "c": 4.724}, "sites": [["Ti", "6k", 0.3306, 0, 0.2603], ["O", "1a", 0, 0, 0]], "relaxed_in": "r²SCAN", "starting_structure": "a calculated one from the Materials Project"}, "ground_state": {"method": "r²SCAN", "program": "dft", "energy_above_hull_meV_per_atom": 12, "magnetic_order": "none"}, "notes_on_the_results": {"notes": ["The DFT code found the electrons' ground state again for the spectrum, with its own PAW datasets, at the structure that an earlier build had relaxed. The spectrum's ε₁ includes, at each photon energy, the part from the empty bands above those that are summed, and from the atoms' cores where their datasets allow that.", "The free electrons' plasma energy is 2.63 eV (2.2 across c and 3.3 along c). The plasmon is given for light polarised along c, where the crystal conducts best. That polarisation's ε₁ first rises through zero at 0.37 eV, but with an ε₂ of 57 that is too damped to count as a plasmon. The lowest zero that is sharp, or has little loss, is the plasmon at 8.93 eV.", "Up to 8 eV, the mean ε₂ of the transitions between bands has a local peak of 4.2 at 7.7 eV. For light polarised along c, the ε₂ of the transitions between bands is already over 1 at 0.3 eV, the lowest energy that is looked at, so no onset is given. A clear window, in which it stays under 1 just above the plasmon, is looked for only where the plasmon lies under 5 eV.", "At 633 nm, by axis, ε is 6.0 + 28i across c and −1.7 + 21i along c.", "The absorption of a small sphere of it in water has no strong, clear peak between 0.5 and 5 eV, but rises to 80 μm² per μm³ by 5 eV. The sphere's plasmon needs ε₁ near −3.5 and a small ε₂.", "From 0.86 eV to 2.09 eV, ε₁ is negative for one polarisation and positive for another, and that is the widest of several such stretches. But to count as hyperbolic it has to be larger in size than ε₂ in both, and no such range is 0.05 eV wide. Within that stretch it comes nearest at 1.16 eV, where ε is 16 + 34i across c and −6.5 + 39i along c.", "The remaining notes are on the crystal's structure and ground state.", "The crystal lies 12 meV per atom above another structure of this formula, a measured one (COD 1529015) in space group P-31c."]}, "run_times": {"this_property": ["r²SCAN single point with independent-particle optics (7 atoms, 9×9×9 k-mesh, 64 empty bands, k·p interpolation between the k-points): 15 s on 16 vCPUs (Intel Xeon)."]}}